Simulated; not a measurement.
{"formula": "C6H4Cu2N4S2", "space_group": "P2_1/c", "property": "orbital make-up of the electronic states", "method": {"name": "r²SCAN+rVV10, with Löwdin's projections of the states", "program": "our DFT code", "known_error": "In our tests on 61 crystals, our DFT code and VASP agreed within 0.05 eV on a centre and 1 point on a share nine times in ten, but another choice of orbitals often changes a share by 10 to 60% of itself, and typically moves a centre by 0.1 eV, or by 0.3 for an early metal's d and 0.7 for a metal's p."}, "notes": ["Our DFT code projects the states on free atoms' orbitals, made orthogonal by Löwdin's method, and our own script averages over energy, so counts and shares are approximate.", "A shell's centre is the mean energy of the middle 80% of its filled states, over all its element's atoms, and its marks are the means around their 10% and 90% points. Its count includes its share of the bonds, so a formally empty shell has one too.", "What a shell has below the lowest energy that is counted, as in the 2s bands of N, O and F, is left out, so its count can be short.", "Energies are from the valence-band top, and states are counted down to −12 eV. A shell may have gaps between its marks, so its centre is a mean and needn't be a level. Weight in a distant band can pull a mark far out, and the centre too.", "The shares of the highest filled and the lowest empty state are means over any states that are degenerate with them. Those within 0.3 eV can differ, since a flatter band nearby can outweigh that state.", "The rest of the states lies in shells that aren't named, such as most elements' outer s, or in no orbital, as between the atoms. Most metals' empty p shells aren't projected on, so their neighbours' counts and shares take in part of that weight.", "The remaining notes are on the crystal's structure and ground state.", "r²SCAN+rVV10 puts Cu's and Ag's filled d levels too high, so such a compound's gap is typically 0.6 to 1.1 eV too narrow, and can close."], "values": {"filled_shells": {"Cu 3d": {"electrons_per_atom": 9.7, "centre_eV": -1.56, "lower_mark_eV": -4.0, "upper_mark_eV": -0.6}, "C 2p": {"electrons_per_atom": 2.4, "centre_eV": -6.32, "lower_mark_eV": -9.7, "upper_mark_eV": -3.0}, "N 2p": {"electrons_per_atom": 3.5, "centre_eV": -5.75, "lower_mark_eV": -8.9, "upper_mark_eV": -2.4}, "H 1s": {"electrons_per_atom": 0.6, "centre_eV": -7.59, "lower_mark_eV": -10.0, "upper_mark_eV": -5.1}, "S 3p": {"electrons_per_atom": 4.4, "centre_eV": -4.34, "lower_mark_eV": -8.0, "upper_mark_eV": -0.8}}, "shares_within_0.3_eV_of_the_valence_band_top_percent": {"Cu 3d": 56, "S 3p": 25, "N 2p": 12, "C 2p": 2, "the rest": 4}, "shares_within_0.3_eV_of_the_conduction_band_bottom_percent": {"N 2p": 52, "C 2p": 37, "Cu 3d": 5, "S 3p": 1, "the rest": 4}, "shares_of_the_highest_filled_state_percent": {"Cu 3d": 54, "S 3p": 27, "N 2p": 13, "C 2p": 1, "H 1s": 1, "the rest": 4}, "shares_of_the_lowest_empty_state_percent": {"N 2p": 52, "C 2p": 38, "Cu 3d": 6, "S 3p": 1, "the rest": 4}}, "structure": {"cell": {"a": 5.729, "b": 13.639, "c": 6.394, "beta": 113.13}, "sites": [["Cu", "4e", 0.1814, 0.1785, 0.1295], ["C", "4e", 0.2498, 0.5034, 0.8814], ["C", "4e", 0.3729, 0.5753, 0.0383], ["C", "4e", 0.3979, 0.6705, 0.5586], ["N", "4e", 0.1757, 0.6681, 0.4734], ["N", "4e", 0.3751, 0.0725, 0.3419], ["H", "4e", 0.0464, 0.5064, 0.7845], ["H", "4e", 0.2692, 0.6365, 0.0685], ["S", "4e", 0.29, 0.1734, 0.8188]], "relaxed_in": "r²SCAN+rVV10", "starting_structure": "a measured one from the Crystallography Open Database"}, "ground_state": {"method": "r²SCAN+rVV10", "program": "our DFT code", "energy_above_hull_meV_per_atom": 268, "magnetic_order": "none"}, "run_times": {"this_property": ["Our DFT code, r²SCAN+rVV10 single point with density of states (36 atoms, 75 k-points, 440-point k-mesh for the density of states): 1.9 min on 16 vCPUs (AMD EPYC)."]}}